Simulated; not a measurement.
{"formula": "Ag3TaTe2Se2", "space_group": "Cmm2", "property": "lattice thermal conductivity", "of": {"temperature_K": 300}, "method": {"name": "the phonons' Boltzmann equation with three-phonon, four-phonon and isotope scattering, and wave-like tunnelling between branches, on forces from r²SCAN+rVV10", "program": "The DFT code, phono3py 4.13 and FourPhonon 1.3, with our own scripts for the force constants", "known_error": "In our test of r²SCAN near 300 K on 44 crystals that are bonded in three dimensions, it lay typically 13% above single crystals' measured values and 50% above polycrystals', and one in ten was off by a factor of 2."}, "notes": ["Te and Se are ordered here on sites with like surroundings, over which a real sample may mix them at random. The conductivity is the ordered model's. Scattering by disorder is left out, so the disordered alloy's may be several times lower, above all where it mixes unlike masses.", "The conductivity is a mean over directions, for the perfect lattice as it is at 0 K, whether or not that survives to this temperature.", "The force constants were fitted to the forces in 178 randomly displaced supercells, with Born charges found by perturbation theory with r²SCAN.", "The strongest bonds set the cubic forces' share, which says little of a loosely held atom.", "The carriers' medians are weighted by the heat that each mode carries, and that of the free path needn't be the product of the other two. These medians follow whichever modes still carry the heat, so more scattering can raise them.", "Branches are counted from the lowest at each wavevector.", "The phonons' mesh has 1,386 wavevectors, and a listed mode's share of the heat is that of all its equivalent wavevectors together. The modes nearest Γ also stand for the longer waves that the mesh misses, so their shares, and those of the lowest frequencies, depend on the mesh. The four-phonon rates are sampled at random, so the lifetime and share of a mode that is scattered mostly that way can be far off.", "Tunnelling between branches is in the conductivity, and is left out of the shares of the heat and of the medians.", "An element's sites are numbered in the order in which the structure lists them.", "Wavevectors q are in the reciprocal axes of the conventional cell.", "The values leave out spin–orbit coupling.", "The remaining notes are on the crystal's structure and ground state.", "r²SCAN+rVV10 puts Cu's and Ag's filled d levels too high, so such a compound's gap is typically 0.6 to 1.1 eV too narrow, and can close."], "structure": {"cell": {"a": 8.58, "b": 9.116, "c": 6.233}, "sites": [["Ag", "2a", 0, 0, 0], ["Ag", "4c", 0.25, 0.25, 0.4907], ["Ta", "2a", 0, 0, 0.4968], ["Te", "4d", 0.26, 0, 0.2484], ["Se", "4e", 0, 0.2191, 0.7258]], "relaxed_in": "r²SCAN+rVV10", "starting_structure": "a calculated one, made by putting other elements into a structure from the Materials Project or the Crystallography Open Database and relaxing it with the learned potential PET-OMat"}, "values": {"conductivity_W_per_m_K": 1.7, "conductivity_by_axis_W_per_m_K": {"a": 1.6, "b": 1.8, "c": 1.6}, "isotopically_pure_conductivity_W_per_m_K": 1.7, "conductivity_in_100_nm_grains_W_per_m_K": 1.0, "conductivity_by_axis_within_one_100_nm_grain_W_per_m_K": {"a": 0.98, "b": 1.0, "c": 1.0}, "frequency_below_which_heat_is_carried_in_100_nm_grains_cm-1": {"50%": 23, "90%": 47}, "percent_of_heat_by_the_lowest_three_branches_in_100_nm_grains": 74, "lattice_thermal_diffusivity_mm2_per_s": 1.3, "isochoric_heat_capacity_MJ_per_m3_K": 1.31, "heat_carriers": {"median_free_path_nm": 60, "median_speed_km_per_s": 1.1, "median_lifetime_ps": 43, "percent_of_heat_capacity_that_carries_half_the_heat": 0.82}, "frequency_below_which_heat_is_carried_cm-1": {"50%": 18, "90%": 43}, "percent_of_heat_by_frequency_cm-1": {"0 to 10": 17, "10 to 15": 20, "15 to 20": 22, "20 to 25": 12, "25 to 30": 10, "30 to 35": 3, "35 to 40": 3, "40 to 45": 4, "45 to 50": 4, "over 50": 5}, "percent_of_heat_by_branch": {"1": 33, "2": 28, "3": 23, "4": 4, "5": 4, "6": 5, "7 to 24": 4}, "modes_that_carry_the_most_heat": [{"branch": 3, "at": "q = (0, 1/7, 0)", "equivalent_wavevectors": 2, "frequency_cm-1": 13, "speed_km_per_s": 2.4, "lifetime_ps": 160, "percent_of_heat": 2.9}, {"branch": 3, "at": "q = (0, 1/7, 1/11)", "equivalent_wavevectors": 4, "frequency_cm-1": 17, "speed_km_per_s": 2.2, "lifetime_ps": 110, "percent_of_heat": 2.7}, {"branch": 3, "at": "q = (1/9, 0, 1/11)", "equivalent_wavevectors": 4, "frequency_cm-1": 15, "speed_km_per_s": 2.2, "lifetime_ps": 86, "percent_of_heat": 2.0}, {"branch": 1, "at": "q = (1/9, 1/7, 1/11)", "equivalent_wavevectors": 8, "frequency_cm-1": 10, "speed_km_per_s": 1.1, "lifetime_ps": 150, "percent_of_heat": 1.8}, {"branch": 3, "at": "q = (1/9, 1/7, 0)", "equivalent_wavevectors": 4, "frequency_cm-1": 18, "speed_km_per_s": 2.6, "lifetime_ps": 54, "percent_of_heat": 1.8}, {"branch": 3, "at": "q = (1/9, 1/7, 1/11)", "equivalent_wavevectors": 8, "frequency_cm-1": 20, "speed_km_per_s": 2.2, "lifetime_ps": 40, "percent_of_heat": 1.8}, {"branch": 3, "at": "q = (0, 0, 1/11)", "equivalent_wavevectors": 2, "frequency_cm-1": 13, "speed_km_per_s": 2.6, "lifetime_ps": 90, "percent_of_heat": 1.7}, {"branch": 3, "at": "q = (1/9, 0, 0)", "equivalent_wavevectors": 2, "frequency_cm-1": 11, "speed_km_per_s": 2.5, "lifetime_ps": 120, "percent_of_heat": 1.7}], "heat_capacity_weighted_anharmonic_linewidth_percent_of_frequency": 2.9, "that_linewidth_without_four_phonon_scattering_percent": 1.8, "cubic_forces_at_classical_thermal_displacements_percent_of_harmonic": 21, "four_phonon_percent_of_heat_carrying_phonons_scattering": 34, "tunnelling_percent_of_conductivity": 3}, "ground_state": {"method": "r²SCAN+rVV10", "program": "dft", "energy_above_hull_meV_per_atom": 73, "magnetic_order": "none"}, "notes_on_the_results": {"notes": ["The conductivity would be 62% higher without four-phonon scattering, and 1% lower in the relaxation-time approximation.", "Our own correction for the longest sound waves, which phono3py's mesh samples poorly, gives 12% of the conductivity.", "The grains' walls are taken to scatter every phonon. The conductivity in grains includes 0.05 W/(m K) of tunnelling, which was calculated again with the walls' scattering added to the modes' widths. The values by axis within one grain include tunnelling.", "Tunnelling isn't calculated again for the mean values without four-phonon scattering and with one isotope of each element, but is held at 0.05 W/(m K).", "By the fitted force constants, the lowest optical mode at Γ is 32 cm⁻¹, with 57% of its kinetic energy on Ag (31% on Ag2 and 26% on Ag1) and 36% on Te; and the lowest mode of the waves that double the cell, at q = (0, 0, 1/2), is 14 cm⁻¹, moving the atoms mostly along a, with 41% of its kinetic energy on Ag (40% on Ag2), 23% on Se, 18% on Te and 17% on Ta. Under 40 cm⁻¹ the fit can be off by tens of cm⁻¹, and can hide a weak instability. A mode can be low because its atoms are heavy, so these shares needn't show which atom is held most loosely.", "A separate calculation of its harmonic spectrum, by frozen waves, found no imaginary mode at its own wavevectors."]}, "run_times": {"this_property": ["Drawing of randomly displaced supercells: 2 s on 4 vCPUs (AMD EPYC).", "r²SCAN+rVV10 single point, 156 runs: from 8 s (32 atoms, 6 k-points) to 26 s (40 atoms, 12 k-points) on 16 vCPUs, summing to 36 min.", "r²SCAN+rVV10 single point, 26 runs (24 atoms): from 18 s (2×2×2 k-mesh) to 28 s (9 k-points) on 4 vCPUs (AMD EPYC), summing to 10 min.", "r²SCAN DFPT permittivity and Born charges with their ground state (8 atoms, 72 k-points, further k-points of its own for the field's response): 28 s on 16 vCPUs (AMD EPYC).", "phono3py and FourPhonon, phonon Boltzmann transport with three-phonon scattering and randomly sampled four-phonon processes, after a fit of force constants to given forces (8 atoms, 1,386 three-phonon q-points): 3.9 min on 16 vCPUs (AMD EPYC).", "Together these used 11 vCPU-hours."]}}